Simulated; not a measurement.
{"formula": "TiTa4Nb4", "space_group": "I4/mmm", "property": "orbital make-up of the electronic states", "method": {"name": "r²SCAN, with Löwdin's projections of the states", "program": "our DFT code", "known_error": "In our tests on 61 crystals, our DFT code and VASP agreed within 0.05 eV on a centre and 1 point on a share nine times in ten, but another choice of orbitals often changes a share by 10 to 60% of itself, and typically moves a centre by 0.1 eV, or by 0.3 for an early metal's d and 0.7 for a metal's p."}, "notes": ["Our DFT code projects the states on free atoms' orbitals, made orthogonal by Löwdin's method, and our own script averages over energy, so counts and shares are approximate.", "A shell's centre is the mean energy of the middle 80% of its filled states, over all its element's atoms, and its marks are the means around their 10% and 90% points. Its count includes its share of the bonds, so a formally empty shell has one too.", "Energies are from the Fermi level, and states are counted down to −17 eV. A shell may have gaps between its marks, so its centre is a mean and needn't be a level. Weight in a distant band can pull a mark far out, and the centre too.", "Densities of states are of both spins, and are converged to about 5%, except beside narrow peaks and in dips. Those at the Fermi level are averaged over about 0.1 eV, so beside a steep edge they take in its tail.", "The rest of the states lies in shells that aren't named, such as most elements' outer s, or in no orbital, as between the atoms. Most metals' empty p shells aren't projected on, so their neighbours' counts and shares take in part of that weight.", "These states are calculated without spin–orbit coupling, which would split Ta 5d."], "caution": "The crystal's structure or ground state is in some doubt; see the notes after the results.", "values": {"filled_shells": {"Ti 3d": {"electrons_per_atom": 2.8, "centre_eV": -1.21, "lower_mark_eV": -3.1, "upper_mark_eV": -0.2}, "Ta 5d": {"electrons_per_atom": 4.0, "centre_eV": -1.68, "lower_mark_eV": -3.4, "upper_mark_eV": -0.3}, "Nb 4d": {"electrons_per_atom": 4.3, "centre_eV": -1.67, "lower_mark_eV": -3.5, "upper_mark_eV": -0.3}}, "states_at_the_fermi_level_per_eV_per_atom": 1.32, "mean_states_per_eV_per_atom_in_ranges_from_the_fermi_level": {"−1.5 to 0 eV": 1.54, "−0.3 to 0 eV": 1.57, "0 to 0.3 eV": 1.16, "0 to 1.5 eV": 0.69}, "shares_at_the_fermi_level_percent": {"Ta 5d": 38, "Nb 4d": 35, "Ti 3d": 12, "the rest": 15}, "states_at_the_fermi_level_per_eV_per_atom_of_its_element": {"Ti 3d": 1.42, "Ta 5d": 1.12, "Nb 4d": 1.05}}, "structure": {"cell": {"a": 9.88, "c": 3.305}, "sites": [["Ti", "2a", 0, 0, 0], ["Ta", "8h", 0.3333, 0.3333, 0], ["Nb", "8i", 0.3321, 0, 0]], "relaxed_in": "r²SCAN", "starting_structure": "a calculated one from the Alexandria database"}, "ground_state": {"method": "r²SCAN", "program": "our DFT code", "energy_above_hull_meV_per_atom": 26, "magnetic_order": "antiferromagnetic"}, "notes_on_the_results": {"notes": ["Within 1.5 eV of the Fermi level the density of states, per eV and atom and averaged over about 0.1 eV, is highest (2.03) at −1.45 eV. It stays above half of that from −1.68 to +0.33 eV, which reaches beyond those 1.5 eV. Within 1.5 eV of the Fermi level it is lowest (0.31) at +1.15 eV.", "The remaining notes are on the crystal's structure and ground state.", "Only some starts reach its moments, and DFT often gives such a metal moments that the real one lacks, so this one's may not be real."]}, "run_times": {"this_property": ["Our DFT code, r²SCAN single point with density of states (18 atoms, 150 k-points, 1,100-point k-mesh for the density of states, spin-polarised): 2.1 min on 16 vCPUs (AMD EPYC)."]}}